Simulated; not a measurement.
{"formula": "Co2Ni2Ir5", "space_group": "C2/m", "property": "magnetic moments under pressure", "method": {"name": "r²SCAN, from cells of slightly less and more volume with the shape and atoms relaxed, at 0 K", "program": "dft", "known_error": "In our tests of r²SCAN on three strongly magnetic metals, the net moment's fall with pressure was within 12% of the measured one in two of them, but three times too small in YFe₂, and in 29 crystals whose d ln m/d ln V was 1 or more, another meta-GGA found no magnetic order in half, and typically differed by a factor of two in the rest."}, "notes": ["The values leave out spin–orbit coupling.", "The remaining notes are on the crystal's structure and ground state.", "r²SCAN puts the magnetic metals Cr, Fe and Co too low in energy beside many of their compounds, so one that has been made can seem unstable, most of all where that element is among its competing phases.", "r²SCAN can give a metal moments that are too large, or that the real one lacks, and can choose the wrong order."], "values": {"log_moment_slope_with_log_volume": 1.71, "hydrostatic_bulk_modulus_GPa": 282}, "structure": {"cell": {"a": 11.089, "b": 3.767, "c": 5.87, "beta": 108.59}, "sites": [["Co", "4i", 0.1051, 0, 0.6574], ["Ni", "4i", 0.4472, 0, 0.6658], ["Ir", "2a", 0, 0, 0], ["Ir", "4i", 0.2246, 0, 0.3386], ["Ir", "4i", 0.3344, 0, 0.0067]], "relaxed_in": "r²SCAN", "starting_structure": "a calculated one from the Alexandria database"}, "ground_state": {"method": "r²SCAN", "program": "dft", "energy_above_hull_meV_per_atom": 67, "magnetic_order": "ferromagnetic"}, "notes_on_the_results": {"notes": ["With 2% less and more volume (steps of 0.02 in ln V), and the shape and atoms relaxed, in the same magnetic order, the pressure changes by +5.93 and −5.36 GPa, which is a bulk modulus of 282 GPa. Each 1% of volume changes a by 0.31%, b by 0.34% and c by 0.35%, and the angles too.", "The integral of the spin density's size, which is 0.89 μB per atom, changes by −3.47% when squeezed and by +3.36% when stretched, so d ln m/d ln V is 1.71. The net moment changes by −0.249 and +0.241 μB per formula unit."]}, "run_times": {"this_property": ["r²SCAN relaxation in a fixed cell, 7 runs (9 atoms, 784 k-points, spin-polarised): from 30 s to 97 s (both of those: 4 steps) on 16 vCPUs, summing to 7.3 min."]}}